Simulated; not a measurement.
{"formula": "Ag2HgGeS4", "space_group": "I-42m", "property": "point defect", "of": {"defect": "Hg on Ge's site"}, "method": {"name": "r²SCAN supercell at one k-point, searched from several starting structures in PBEsol, corrected for its size, and set against HSE06's band edges", "program": "VASP 6.6.1, with our DFT code for the band edges and the permittivity, and pydefect 0.10.1 for the correction"}, "notes": ["Charges from +2 to −2 were calculated, in a supercell of 48 atoms whose images lie 10.6 Å apart. There, at one mean-value k-point, away from Γ, VASP relaxed 18 defect structures with PBEsol, and then, with r²SCAN, the best at each charge that the defect held. A relaxation stops, often at its first step in the second functional, once it is predicted to gain under 4 meV more in the first or 8 meV in the second, and that gain is counted. One that runs out of steps may have up to 50 meV left. The size correction (after Kumagai and Oba) uses a static permittivity of 10.2 to 15.4 by axis, from our DFT code's perturbation theory with r²SCAN. That functional gives this crystal a direct gap of only 0.55 eV, so the permittivity is a rough one, from a coarse k-mesh that avoids the points of high symmetry.", "The remaining notes are on the crystal's structure and ground state.", "r²SCAN puts Cu's and Ag's filled d levels too high, so such a compound's gap is typically 0.6 to 1.1 eV too narrow, and can close."], "caution": "Some of these results are doubtful; see the notes after them.", "structure": {"cell": {"a": 5.627, "c": 11.701}, "sites": [["Ag", "4d", 0, 0.5, 0.25], ["Hg", "2a", 0, 0, 0], ["Ge", "2b", 0, 0, 0.5], ["S", "8i", 0.2232, 0.2232, 0.3837]], "relaxed_in": "r²SCAN", "starting_structure": "a calculated one from the Alexandria database"}, "values": {"host_band_gap_eV": 1.23, "stable_charges": null, "transition_levels": [{"charges": "+1/0", "above_valence_band_eV": null, "below_conduction_band_eV": null}, {"charges": "0/-2", "above_valence_band_eV": null, "below_conduction_band_eV": null}], "formation_energy_with_fermi_level_at_valence_band_top_eV": {"+2": 1.65, "+1": 1.04, "0": null, "-1": 2.6, "-2": 3.11}, "formation_energy_with_fermi_level_in_mid_gap_eV": null, "growth_for_these_energies": {"favours_the_defect": "most", "chemical_potentials_from_elements_at_0_K_eV": {"Hg": -0.48, "Ge": -1.33}, "in_equilibrium_with": ["elemental S", "solid HgS from the Materials Project", "solid Ag₄HgGe₂S₇ from the Materials Project", "solid Ag₈GeS₆ from the Materials Project"]}, "opposite_growth": {"chemical_potentials_from_elements_at_0_K_eV": {"Hg": 0.0, "Ge": -0.24}, "in_equilibrium_with": ["elemental Hg", "solid HgS from the Materials Project", "solid GeS₂ from the Materials Project"], "adds_to_formation_energy_eV": 0.6}, "unpaired_electrons": {"+1": 1, "0": 0, "-2": 0}}, "ground_state": {"method": "r²SCAN", "program": "our DFT code", "energy_above_hull_meV_per_atom": 11, "magnetic_order": "none"}, "notes_on_the_results": {"notes": ["Aligned by the mean electrostatic potential, HSE06's valence-band top lies 0.46 eV below r²SCAN's, and its conduction-band bottom 0.23 eV above r²SCAN's, whose gap is 0.54 eV with the supercell's settings. These values leave out spin–orbit coupling, which narrows the ground state's gap by 0.03 eV. Unless it is said below, a deep level stays put while those edges move, so its depth changes by that edge's shift.", "At a charge of −2, it has 4 S at 2.55 Å, where Ge had 4 S at 2.24 Å. At a charge of +1, with one unpaired electron and 56% of the atoms' spin on two S and two Ag, it has 2 S at 2.36 Å, where Ge had 4 S at 2.24 Å (of which 2 S are now 3.03 Å away), and lies 1.4 Å off the site, and 4 S atoms have moved 0.7 to 0.8 Å off their sites, and two S have formed a bond of 2.04 Å.", "These energies put the crystal 2 meV per atom above its competing phases of other formulas, which is within the functional's error, so it is taken as level with them, which narrows the chemical potentials' range or fixes them.", "The following capture's numbers are only for information, and aren't settled, since its level may in truth be shallow. At a charge of −1 the defect can capture an electron from the conduction-band bottom, which frees 0.72 eV. The atoms then move, by 1.9 amu^½ Å in mass-weighted distance, and give 0.13 eV to phonons, so the emission peaks at 0.59 eV. Of that relaxation, 0.10 eV is the correction for the cell's size, mostly for the ions' polarisation beyond it. The motion and its forces are only those within the cell. They relax too little within the cell for the phonons' energy to be told from noise, but by a classical estimate the band is 0.19 eV wide at half its height at 300 K. As it came, that energy is 22 meV, for a Huang–Rhys factor of 5.8, which is only for information. The two states' parabolas cross 0.67 eV up, which is the classical barrier to capture without light. Any error in HSE06's gap passes into these energies. This capture is at the level (−1/−2), 0.51 eV above the valence-band top and 0.72 eV below the conduction-band bottom. That isn't among the levels above, since the state at a charge of −1 misses being stable by 0.18 eV where it comes nearest. In that state, with one unpaired electron, it has 4 S at 2.54 Å, where Ge had 4 S at 2.24 Å.", "The closed shell at a charge of 0 came out unstable beside a stable open one, from whose structure it wasn't started. So a lower form or spin of it may have been missed, and its energy and levels aren't settled. That charge may be the lowest in mid-gap, so the energy there isn't settled.", "These numbers aren't settled, and are only for information. The charges that came out stable are +1 and −2. With the Fermi level at the valence-band top, the formation energy came out at 1.85 eV at a charge of 0. Counted from the valence-band top, the runs put the level (+1/−2) at 0.69 eV. In mid-gap the formation energy came out at 1.65 eV.", "At a charge of +2, where it isn't stable, the last carriers may be the band's own, which only so small a cell holds near the defect. Its structure at a charge of 0 isn't described here, and may differ by bonds that are broken or made. Only the nearest neighbours are listed, so longer bonds may be left out.", "The remaining notes are on the crystal's structure and ground state.", "The crystal lies 11 meV per atom above another structure of this formula, one from the Materials Project in space group Pc."], "on_the_method": {"known_error": "This sort of defect wasn't checked systematically, but donors' levels deeper than 0.1 eV were 0.4 eV from measured ones on average, and anion vacancies' 0.6 eV; formation energies were 0.5 eV off for Schottky and Frenkel pairs, nearly all in halides, and a like calculation of neutral oxygen vacancies was 0.8 eV off."}}, "run_times": {"this_property": ["Our DFT code, HSE06 single point with band energies (8 atoms, 75 k-points, bands at 3 k-points): 53 s on 16 vCPUs (AMD EPYC).", "Our DFT code, r²SCAN single point with band energies (8 atoms, 5×5×5 k-mesh, bands at 4 k-points): 11 s on 4 vCPUs (AMD EPYC).", "Our DFT code, r²SCAN DFPT permittivity and Born charges with their ground state (8 atoms, 75 k-points): 4.5 min on 4 vCPUs (AMD EPYC).", "Our DFT code, r²SCAN DFPT Γ-point phonons with their ground state (8 atoms, 75 k-points): 8.2 min on 16 vCPUs (AMD EPYC).", "pydefect, finite-size charge corrections, 20 runs: 2 to 3 s each on 4 vCPUs (AMD EPYC), summing to 45 s.", "Its runs, timed or not, include those on the perfect crystal, and any on an element, but not those behind its hull of competing phases."]}}